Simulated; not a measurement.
{"formula": "PdS2", "space_group": "Pbca", "property": "self-trapping of a carrier as a small polaron", "of": {"carrier": "hole"}, "method": {"name": "r²SCAN+rVV10 supercell at one k-point, searched from several distortions in PBEsol, with the carrier's self-interaction avoided by taking its energy from an orbital of the distorted, neutral cell and its forces from a run with a twentieth of it", "program": "VASP 6.6.1, with our DFT code for the permittivities", "known_error": "In 34 cases in oxides and halides, of which only three were free holes, it agreed with measurement on whether a carrier traps itself."}, "caution": "Some of these results are doubtful; see the notes after them.", "values": {"trapping_energy_eV": 0.0}, "structure": {"cell": {"a": 5.479, "b": 5.562, "c": 7.511}, "sites": [["Pd", "4a", 0, 0, 0], ["S", "8c", 0.1049, 0.1104, 0.4175]], "relaxed_in": "r²SCAN+rVV10", "starting_structure": "a measured one from the Crystallography Open Database"}, "ground_state": {"method": "r²SCAN+rVV10", "program": "our DFT code", "energy_above_hull_meV_per_atom": 0, "magnetic_order": "none"}, "notes_on_the_results": {"notes": ["The supercell has 48 atoms, and its images lie 10.8 Å apart. In that cell, at one mean-value k-point, away from Γ, VASP relaxed five starting distortions with PBEsol, in which none bound the hole, and then the likeliest of them with r²SCAN+rVV10. In r²SCAN+rVV10, at that k-point, the undistorted cell's highest filled orbital is 58% on Pd and 42% on S, counting only what lies within spheres about the atoms.", "No self-trapped hole was found. From the likeliest starting structure it spread too far to count as localised in both functionals, even when the forces that it exerts on the atoms were artificially increased. So the trapping energy is given as 0. A large polaron, wider than the cell, isn't ruled out.", "A starting distortion around a single atom was calculated for Pd and S. Much of the valence-band top lies on Pd.", "The remaining notes are on the crystal's structure and ground state.", "Learned potentials relaxed some other structures of this formula and put them higher, and DFT didn't calculate them, so one may still be lower.", "In r²SCAN+rVV10, a gap as narrow as this crystal's is often half the real one, or less."]}, "run_times": {"this_property": ["Our DFT code, r²SCAN single point, 2 runs (12 atoms): 6 s (36 k-points) and 14 s (200 k-points) on 4 vCPUs (Intel Xeon).", "Our DFT code, r²SCAN single point with band energies, 2 runs (12 atoms, 96 k-points): 13 s (bands at 16 k-points) and 24 s (bands at 117 k-points) on 4 vCPUs (Intel Xeon 6975P-C).", "Our DFT code, r²SCAN single point with band energies (12 atoms, 96 k-points, bands at 16 k-points): 3 s on one H100 GPU.", "Our DFT code, r²SCAN DFPT Γ-point phonons, permittivity and Born charges with their ground state (12 atoms, 96 k-points, further k-points of its own for the field's response): 5 s on one H100 GPU."]}}